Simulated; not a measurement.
{"formula": "K2Sn2S5", "space_group": "C2/c", "property": "relaxed structure and ground state", "method": {"name": "BEEF-vdW", "program": "VASP 6.6.1", "in_general": "The crystal is relaxed with density functional theory in VASP, a plane-wave PAW code, using BEEF-vdW, a nonlocal van der Waals functional that was trained on molecules, solids and surfaces, with spin. DFT starts from a learned potential's guess (PET-MAD or PET-OMat) where that lies near the starting structure, and from the starting structure too where the guess goes far. A few collinear magnetic orders are tried wherever a moment survives, and the relaxation keeps the starting symmetry unless such an order lowers it. All this is at 0 K, for perfectly ordered crystals, without zero-point energy, spin–orbit coupling or a Hubbard U. VASP gives the energies, forces and stresses, and our own optimiser moves the atoms and the cell, with the stress corrected for the finite cutoff."}, "structure": {"cell": {"a": 11.295, "b": 7.962, "c": 11.84, "beta": 108.33}, "sites": [["K", "8f", 0.2207, 0.1662, 0.3167], ["Sn", "8f", 0.094, 0.3446, 0.9422], ["S", "4e", 0, 0.8153, 0.25], ["S", "8f", 0.0185, 0.3681, 0.1166], ["S", "8f", 0.1974, 0.0514, 0.0376]], "relaxed_in": "BEEF-vdW", "starting_structure": "a calculated one from the Materials Project", "before_relaxation": {"space_group": "C2/c", "cell": {"a": 11.124, "b": 7.84, "c": 11.684, "beta": 108.38}, "sites": [["K", "8f", 0.2193, 0.165, 0.3168], ["Sn", "8f", 0.0939, 0.3439, 0.9422], ["S", "4e", 0, 0.8164, 0.25], ["S", "8f", 0.0191, 0.3687, 0.1175], ["S", "8f", 0.1964, 0.0512, 0.0379]]}}, "values": {"volume_Å3_per_atom": 28.07, "density_g_per_cm3": 3.13, "formation_energy_eV_per_atom": -0.803, "band_gap_eV": 1.41, "least_direct_gap_eV": 1.64, "magnetic_order": "none"}, "notes_on_the_results": {"notes": ["Relaxed K₂Sn₂S₅: space group C2/c, 18 atoms in the primitive cell, 28.07 Å³ per atom, 3.13 g/cm³", "Neighbours: K has 8 S at 3.16 to 3.68 Å [1 more S at 4.06 Å]. Sn has 5 S at 2.44 to 2.69 Å [SnS₅ trigonal bipyramid]. S1 has 2 Sn at 2.53 Å (120° apart) and 4 K (2 at 3.66 and 2 at 3.68 Å). S2 has 2 Sn at 2.48 and 2.60 Å (96° apart) and 3 K (1 at 3.16, 1 at 3.44 and 1 at 3.67 Å). S3 has 2 Sn at 2.44 and 2.69 Å (91° apart) and 3 K (1 at 3.22, 1 at 3.36 and 1 at 3.50 Å). The shortest Sn–Sn distance is 3.68 Å and K–Sn 3.91 Å.", "Formation energy: −0.803 eV per atom, from bcc K (space group Im-3m), grey Sn (space group Fd-3m) and orthorhombic S₈ (space group Fddd).", "Magnetism: no moments survive from a start with parallel spins.", "Band gap (BEEF-vdW): 1.41 eV, indirect, from the zone-boundary point k = (1, 0, 0) to Γ. The least direct gap is 1.64 eV, at Γ. Here k is in the reciprocal axes of the conventional cell."]}, "run_times": {"this_calculation": ["VASP, BEEF-vdW single point, 2 runs (18 atoms): 2.4 min (48 k-points) and 2.4 min (15 k-points, spin-polarised, light settings) on 32 vCPUs (AMD EPYC).", "The learned potential PET-OMat, finite-difference Hessian to precondition DFT's relaxation (18 atoms): 6 s on 4 vCPUs (AMD EPYC).", "VASP, BEEF-vdW relaxation (18 atoms, 15 k-points, 3 steps): 3.7 min on 32 vCPUs (Intel Xeon).", "VASP, BEEF-vdW single point with band energies (18 atoms, 24 k-points, bands at 72 k-points): 7.2 min on 32 vCPUs (AMD EPYC).", "Together these used 8.3 vCPU-hours."]}}